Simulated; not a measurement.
{"formula": "Fr2PdCl6", "space_group": "Fm-3m", "property": "refractive index and optical absorption", "method": {"name": "r²SCAN+rVV10 by independent particles, moved to HSE06's gap, without excitons, local fields, phonons or spin–orbit coupling", "program": "dft", "known_error": "In our tests on 54 crystals with direct gaps over 1.2 eV, it missed the refractive index measured below the gap by 3% on average, while Abbe numbers were about a quarter too high, and absorption near the edge was often only half the measured."}, "notes": ["If this gap lies between the filled and the empty d levels of Pd, excitations within that shell can absorb light far below it.", "The onsets share the error of HSE06's gap. We have no test on such crystals, and in our tests on nine compounds of Pd, Pt or Ir without moments, none an oxide, fluoride or chloride, HSE06 missed the measured gap by 0.3 eV on average, either way.", "The remaining notes are on the crystal's structure and ground state.", "Nearly all the compounds of Fr from which the hull is built are copies of like elements' compounds, so a missing competing phase is likelier than usual.", "In our tests on compounds of Rh, Ir, Pd, Pt or Au with oxygen or a halogen, the gap in r²SCAN+rVV10 was typically 30 to 50% narrower than HSE06's, which may itself be too wide."], "caution": "Some of these results are doubtful; see the notes after them.", "structure": {"cell": {"a": 10.297}, "sites": [["Fr", "8c", 0.25, 0.25, 0.25], ["Pd", "4a", 0, 0, 0], ["Cl", "24e", 0.2269, 0, 0]], "relaxed_in": "r²SCAN+rVV10", "starting_structure": "a guess, made by putting other elements into another crystal's structure, with its cell estimated from like compounds, by learned potentials and a fit to DFT's volumes"}, "values": {"refractive_index_at_long_wavelengths": 1.98, "electronic_permittivity": 3.94, "refractive_index_at_589_nm": 2.12, "abbe_number": null, "onset_of_direct_absorption_at_1_per_μm_eV": 2.94, "onset_above_band_gap_eV": 0.35, "onset_of_direct_absorption_at_10_per_μm_eV": 3.09, "direct_absorption_at_589_nm_per_μm": 0, "efficiency_of_an_ideal_solar_cell_0.5_μm_thick_by_direct_absorption_percent": 5.0}, "ground_state": {"method": "r²SCAN+rVV10", "program": "dft", "energy_above_hull_meV_per_atom": 0, "magnetic_order": "none"}, "notes_on_the_results": {"notes": ["Every transition is moved up by 0.98 eV, which makes the least direct gap 2.60 eV, as in HSE06. That is also its band gap, to within 0.02 eV.", "The transition across r²SCAN+rVV10's least direct gap, at X, is forbidden or nearly so: its Kane energy 2|p|²/m is under 0.01 eV. The first transition at that point whose mean Kane energy is 1 eV or more lies 2.12 eV higher.", "Direct absorption that is under 1 per μm, but can still matter in a thick piece, begins at the least direct gap of 2.60 eV.", "Up to 10 eV, the mean ε₂, smoothed, has peaks of 4.4 at 3.4 eV and 9.0 at 5.1 eV.", "The index rises by 0.1587 from 656 to 486 nm, for an Abbe number of 7.1, which doesn't count, since the crystal absorbs at or near those wavelengths.", "Sunlight (AM1.5G) offers 5.2 mA/cm² above the band gap of 2.58 eV, of which a film 500 nm thick on a mirror, with no reflection at its front, absorbs 2.4. With only the radiative loss of a perfect absorber with that gap, a film's efficiency would be 5.0%.", "Spin–orbit coupling, which is left out, narrows the band gap by 0.05 eV, but hardly changes the least direct one."]}, "run_times": {"this_property": ["HSE06 single point (9 atoms, 4×4×4 k-mesh): 64 s on 16 vCPUs (Intel Xeon).", "r²SCAN+rVV10 single point with independent-particle optics, 2 runs (9 atoms, 4×4×4 k-mesh): 87 s (1 k-point for the optics, 23 empty bands) and 3.5 min (54 empty bands) on 4 vCPUs (Intel Xeon).", "Together these used 37 vCPU-minutes."]}}